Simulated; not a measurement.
{"formula": "Mg2AlSn", "space_group": "P2_1/m", "property": "electric field gradients and quadrupole couplings", "method": {"name": "r²SCAN", "program": "dft", "known_error": "In our tests on 74 crystals, 83 quadrupole couplings of various elements lay typically 10% from the measured ones, and within 25% four times in five, though small ones can be far off."}, "notes": ["The gradients are for atoms at rest. Vzz is the tensor's principal value of largest size. A coupling is the size of eQVzz/h, for the isotope's tabulated quadrupole moment Q (Stone, IAEA, INDC(NDS)-0833, 2021). A site's number counts its element's sites in the structure's order.", "Spin–orbit coupling is left out, which can move the gradients at and beside Sn. In our tests it moved some heavy elements' by next to nothing, and Bi's in Bi₂Se₃ by over half."], "caution": "Some of these results are doubtful; see the notes after them.", "values": {"sites": {"Mg1": {"Vzz_1e21_V_per_m2": -0.94, "asymmetry": 0.12, "isotope": "25Mg", "quadrupole_coupling_size_MHz": 4.5, "highest_NQR_line_MHz": 1.35}, "Mg2": {"Vzz_1e21_V_per_m2": -0.64, "asymmetry": 0.11, "isotope": "25Mg", "quadrupole_coupling_size_MHz": 3.08, "highest_NQR_line_MHz": 0.921}, "Al": {"Vzz_1e21_V_per_m2": -0.88, "asymmetry": 0.53, "Vzz_axis": "towards a neighbouring Mg", "isotope": "27Al", "quadrupole_coupling_size_MHz": 3.11, "highest_NQR_line_MHz": 0.89}, "Sn": {"Vzz_1e21_V_per_m2": 5.28, "asymmetry": 0.85}}}, "structure": {"cell": {"a": 5.481, "b": 4.291, "c": 8.104, "beta": 102.53}, "sites": [["Mg", "2e", 0.1997, 0.25, 0.4343], ["Mg", "2e", 0.6749, 0.25, 0.9306], ["Al", "2e", 0.626, 0.25, 0.2972], ["Sn", "2e", 0.117, 0.25, 0.7946]], "relaxed_in": "r²SCAN", "starting_structure": "a guess, made by putting other elements into a known structure and scaling its cell"}, "ground_state": {"method": "r²SCAN", "program": "dft", "energy_above_hull_meV_per_atom": 185, "magnetic_order": "none"}, "notes_on_the_results": {"notes": ["By Löwdin's projections, Al's p orbital along the axis of Vzz holds 1.03 electrons, and the two across it 0.96 each on average. These counts move charge from anions to cations, so they compare only between sites with like neighbours, and to about 0.03 electron. In our tests an imbalance of under 0.2 electron followed the gradient poorly.", "At Mg1, Mg2 and Sn, a coarser mesh of k-points may change the gradient by up to a quarter, or by 0.04 × 10²¹ V/m² where it is small.", "Where the asymmetry is near 1, Vzz's sign and axis say little."]}, "run_times": {"this_property": ["r²SCAN single point with electric field gradients, 2 runs (8 atoms): 14 s (2,112 k-points) and 14 s (1,056 k-points) on 16 vCPUs (AMD EPYC).", "r²SCAN single point (8 atoms, 480 k-points): 10 s on 16 vCPUs (AMD EPYC).", "Together these used 10 vCPU-minutes."]}}